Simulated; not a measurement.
{"formula": "TmAs", "space_group": "Fm-3m", "property": "relaxed structure and ground state", "method": {"name": "r²SCAN", "program": "VASP 6.6.1", "in_general": "The crystal is relaxed with density functional theory in VASP, a plane-wave PAW code, using r²SCAN, a meta-GGA functional, with spin. DFT starts from a learned potential's guess (PET-MAD or PET-OMat) where that lies near the starting structure, and from the starting structure too where the guess goes far. A few collinear magnetic orders are tried wherever a moment survives, and the relaxation keeps the starting symmetry unless such an order lowers it. All this is at 0 K, for perfectly ordered crystals, without zero-point energy, spin–orbit coupling, a Hubbard U or long-range dispersion forces. VASP gives the energies, forces and stresses, and our own optimiser moves the atoms and the cell, with the stress corrected for the finite cutoff.", "caveats": ["Holding 4f in the core leaves false steps in formation energy. Beyond La's own error against measurement, our sesquioxides in plain r²SCAN are bound too weakly by 0.4 eV for each Pr, 0.2 for Nd and 0.1 for Sm, Gd or Lu, and too strongly by 0.1 for Tb to Er and 0.25 for Tm.", "The steps are smaller in halides and alloys. The energy above competing phases mostly cancels these steps. A frozen 4f shell overstates the lanthanides' contraction. In our r²SCAN tests against measured cells, insulators' volumes were typically 2% too large with Pr or Nd and 1 to 2% too small with Dy to Tm, against 0.5% too large with Y, La or Lu.", "Our PAW files hold the 4f electrons of Tm in the core, as those of a trivalent ion, so its 4f moments and levels are left out unless a method treats that shell by name."]}, "notes": ["Tm is calculated as trivalent, with its 4f electrons held in the core, so their moment and levels are left out.", "Holding 4f in the core leaves false steps in formation energy. Beyond La's own error against measurement, our sesquioxides in plain r²SCAN are bound too weakly by 0.4 eV for each Pr, 0.2 for Nd and 0.1 for Sm, Gd or Lu, and too strongly by 0.1 for Tb to Er and 0.25 for Tm. The steps are smaller in halides and alloys. The energy above competing phases mostly cancels these steps. A frozen 4f shell overstates the lanthanides' contraction. In our r²SCAN tests against measured cells, insulators' volumes were typically 2% too large with Pr or Nd and 1 to 2% too small with Dy to Tm, against 0.5% too large with Y, La or Lu."], "values": {"volume_Å3_per_atom": 23.37, "density_g_per_cm3": 8.66, "band_gap_eV": 0.0, "magnetic_order_without_4f_moments": "none"}, "structure": {"cell": {"a": 5.718}, "sites": [["Tm", "4a", 0, 0, 0], ["As", "4b", 0.5, 0.5, 0.5]], "relaxed_in": "r²SCAN", "starting_structure": "a measured one from the Crystallography Open Database", "before_relaxation": {"space_group": "Fm-3m", "cell": {"a": 5.711}, "sites": [["Tm", "4a", 0, 0, 0], ["As", "4b", 0.5, 0.5, 0.5]]}}, "measured": ["Measured at an unlisted temperature: a = 5.711 Å (Wyckoff, Crystal Structures, volume 1, 1963; COD 9008750). The relaxed volume is 0.4% larger."], "notes_on_the_results": {"notes": ["Relaxed TmAs: space group Fm-3m, 2 atoms in the primitive cell, 23.37 Å³ per atom, 8.66 g/cm³", "Neighbours: Tm has 6 As at 2.86 Å [TmAs₆ octahedron]. As has 6 Tm at 2.86 Å.", "Formation energy: −1.786 eV per atom, from hcp Tm (space group P6_3/mmc) and black As (space group Cmce, not its usual form).", "Magnetism: no moments. No lower state came from starting with parallel spins. Tm's 4f moment is left out, since its 4f electrons are held in the core.", "Band gap (r²SCAN): none, so it is a metal. Its electrons could fill whole bands, but these overlap the next by at least 0.71 eV. The density of states at the Fermi level, averaged over about 0.1 eV, is 0.08 per eV per atom."]}, "run_times": {"this_calculation": ["VASP, r²SCAN single point, 3 runs (2 atoms, light settings): from 6 s (5×5×5 k-mesh, spin-polarised) to 13 s (1,024 k-points, spin-polarised) on 4 vCPUs (AMD EPYC), summing to 27 s.", "The learned potential PET-OMat, finite-difference Hessian to precondition DFT's relaxation, 2 runs (2 atoms): 7 to 9 s each on 4 vCPUs (AMD EPYC).", "VASP, r²SCAN relaxation, 2 runs (2 atoms, 2 steps): 15 s (1,024 k-points) and 26 s (13×13×13 k-mesh) on 4 vCPUs (AMD EPYC).", "VASP, r²SCAN single point with band energies (2 atoms, 1,024 k-points, bands at 96 k-points): 14 s on 4 vCPUs (AMD EPYC).", "Together these used 6.5 vCPU-minutes."]}}